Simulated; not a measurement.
{"formula": "SrP2O6", "space_group": "P2_1/c", "property": "elastic stiffness", "method": {"name": "r²SCAN, from the stresses under strains of about 1% with the atoms relaxed, at 0 K", "program": "dft", "known_error": "In our tests of r²SCAN on semiconductors and insulators without moments, the bulk modulus was typically 6% from the measured one (167 crystals), and the shear modulus 4%, mostly too high (57)."}, "notes": ["The constants are the independent ones, in Voigt's notation, with x along a and y in the plane of a and b.", "The first three moduli are a polycrystal's, as Hill's means of Reuss's and Voigt's bounds, and they give the sound speeds and the Debye temperature. The hydrostatic bulk modulus is a single crystal's, in the limit of zero pressure. The minimum conductivity is Cahill's estimate of what vibrations alone would carry in the same solid fully disordered, at high temperature, and isn't the crystal's.", "An elastically stable crystal can still have unstable vibrations.", "The remaining notes are on the crystal's structure and ground state.", "The gap in r²SCAN is typically 20 to 30% too narrow, by our tests."], "structure": {"cell": {"a": 7.207, "b": 7.958, "c": 17.441, "beta": 90.61}, "sites": [["Sr", "4e", 0.017, 0.159, 0.3259], ["Sr", "4e", 0.482, 0.6155, 0.1035], ["P", "4e", 0.1381, 0.1965, 0.54], ["P", "4e", 0.2287, 0.0154, 0.1427], ["P", "4e", 0.2584, 0.711, 0.9101], ["P", "4e", 0.3715, 0.5139, 0.3065], ["O", "4e", 0.0685, 0.0573, 0.1921], ["O", "4e", 0.077, 0.7437, 0.9587], ["O", "4e", 0.1759, 0.0546, 0.5939], ["O", "4e", 0.1894, 0.1782, 0.4579], ["O", "4e", 0.229, 0.5928, 0.8444], ["O", "4e", 0.2367, 0.1348, 0.0693], ["O", "4e", 0.2406, 0.6611, 0.6141], ["O", "4e", 0.2938, 0.6017, 0.3819], ["O", "4e", 0.3025, 0.5933, 0.2346], ["O", "4e", 0.3407, 0.1698, 0.818], ["O", "4e", 0.4119, 0.6613, 0.9638], ["O", "4e", 0.4129, 0.0638, 0.189]], "relaxed_in": "r²SCAN", "starting_structure": "a measured one from the Crystallography Open Database"}, "values": {"bulk_modulus_GPa": 49.4, "shear_modulus_GPa": 30.9, "young_modulus_GPa": 76.7, "poisson_ratio": 0.24, "elastically_stable": true, "elastic_constants_GPa": {"C11": 107, "C12": 30.2, "C13": 24.4, "C22": 90.6, "C23": 29.9, "C33": 80.6, "C44": 27.8, "C55": 34.0, "C66": 29.4, "C15": 1.2, "C25": -1.7, "C35": -1.6, "C46": 1.4}, "density_g_per_cm3": 3.26, "hydrostatic_bulk_modulus_GPa": 49.0, "bulk_modulus_bounds_GPa": [49.0, 49.7], "shear_modulus_bounds_GPa": [30.6, 31.2], "universal_anisotropy_index": 0.1, "bulk_over_shear_modulus": 1.6, "young_moduli_along_x_y_z_GPa": [94.1, 75.0, 68.5], "linear_compressibilities_along_x_y_z_per_TPa": [5.62, 6.42, 8.33], "longitudinal_sound_speed_km_per_s": 5.27, "transverse_sound_speed_km_per_s": 3.08, "mean_sound_speed_km_per_s": 3.41, "debye_temperature_K": 423, "minimum_lattice_thermal_conductivity_W_per_m_K": 1.1}, "measured": ["Measured on Sr(PO3)2 (amorphous): density 3.2 g/cm³.", "Measured on Sr(PO3)2 (amorphous): density 3.2 g/cm³ (metaphosphate glass)."], "ground_state": {"method": "r²SCAN", "program": "dft", "energy_above_hull_meV_per_atom": 0, "magnetic_order": "none"}, "run_times": {"this_property": ["r²SCAN relaxation in a fixed cell for the elastic constants, 9 runs (72 atoms, 24 k-points): from 39 s to 2.0 min (both of those: 7 steps) on 16 vCPUs, summing to 12 min."]}}